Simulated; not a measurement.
{"material": "amorphous Si₄₃N₂₉H₂₈ at 2.331 g/cm³", "family": "covalent amorphous films", "design": {"base": "Si", "second": "N", "second_percent": 29, "third": "H", "third_percent": 28, "fourth": null, "fourth_percent": 0, "packing": 93}, "nominal_atomic_percent": {"H": 28.0, "N": 29.0, "Si": 43.0}, "method": "One cell of this glass, which learned potentials quenched from the melt and DFT then relaxed. One cell's values scatter about the glass's. Springs hindered gas molecules from forming while it was hot, and where there is Si they also hinder any O from bonding to C or H. The density is an input. So fast a quench leaves far more dangling bonds than a real film has, and the composition may really crystallise or unmix. VASP then calculated the cells in r²SCAN+rVV10 at one k-point, without spin. A cell counts as relaxed if no force is over 0.15 eV/Å. A learned potential proposes how the ions follow a strain or a field, and directions in which it slides are pinned. That can leave one cell's modulus a fifth too high. The moduli are Voigt's averages, an upper bound. Neighbours are counted within 0.4 Å of the sum of their covalent radii but not across four-membered rings, and their means are over the atoms other than hydrogen. The mean bond length averages each kind of bond's median, and leaves out bonds to hydrogen. The formation energy is from the elements' crystals and molecules, whose runs had their own cutoff and k-meshes, with no correction. The electrons' responses are plain r²SCAN's. The spectrum is of independent electrons on a finer mesh, with the empty bands raised by HSE06's shift. The index is at 633 nm, from ε∞ in a finite field, with that spectrum's dispersion. A defect's absorption can pull a cell's index below √ε∞.", "check_against_measurements": {"summary": "Against measurements on deposited films, at their measured densities, this method's mean error, and its root-mean-square error in a change, were: Young's modulus 15% high and 31% (9 cases, and 4 with no value); index 31% high and 76% (10 cases, and 7 with no value); dielectric constant κ 4% low and 23% (13 cases, and 1 with no value). Over amorphous materials of all sorts, they were 1% high and 2% for 50 bond lengths, and 1% high and 13% for 53 coordination numbers. The index did no better than predicting no change. No formation energy or thermal conductivity was compared.", "properties": {"Young's modulus": {"bar": "missed, with an error in a change of 31%, against a bar of 22% and 143% for predicting no change", "least_change_taken_as_resolved": "37%"}, "dielectric constant κ": {"bar": "missed, with an error in a change of 23%, against a bar of 15% and 40% for predicting no change", "least_change_taken_as_resolved": "27%"}, "mean bond length": {"bar": "missed, with an error in a change of 2.7% among films, against a bar of 2% and 22% for predicting no change", "least_change_taken_as_resolved": "4%"}, "mean coordination number": {"bar": "missed, with an error in a change of 13% (15% among films), against a bar of 10% and 69% for predicting no change", "least_change_taken_as_resolved": "17%"}}, "failed": {"refractive index": "an error in a change of 76%, against a bar of 3.5% and 18% for predicting no change"}}, "atoms_in_the_cell": {"H": 35, "N": 37, "Si": 54}, "density_g_per_cm3": 2.331, "youngs_modulus_gpa": 125.023, "mean_coordination": 3.571, "mean_bond_length_angstrom": 1.899, "formation_energy_ev_per_atom": -0.495, "pressure_gpa": 1.361, "static_dielectric_constant": 8.735, "refractive_index": 2.573, "bulk_modulus_gpa": 84.468, "shear_modulus_gpa": 49.877, "electronic_dielectric_constant": 5.593, "hse06_gap_between_levels_at_gamma_ev": 1.359, "failures": [], "structure_from_the_learned_potential": {"cubic_cell_side_angstrom": 11.382, "positions_angstrom": {"H": [[2.194, 2.295, 4.819], [2.143, 7.884, 3.46], [7.471, 0.844, 1.654], [8.76, 9.903, 4.638], [6.867, 6.491, 1.339], [8.341, 9.227, 6.565], [8.065, 10.83, 8.307], [7.947, 6.896, 4.131], [2.663, 6.619, 7.701], [8.958, 9.385, 10.863], [11.139, 7.027, 8.162], [3.91, 9.837, 2.768], [11.122, 8.819, 8.096], [8.957, 9.322, 2.743], [9.656, 5.915, 0.452], [4.887, 5.212, 0.087], [4.72, 0.687, 3.432], [4.338, 5.441, 1.737], [8.439, 7.794, 2.433], [2.209, 1.313, 6.737], [5.738, 9.932, 4.568], [7.327, 10.029, 3.852], [5.037, 2.945, 1.94], [10.201, 0.365, 1.844], [2.033, 6.113, 1.903], [10.404, 0.406, 9.771], [10.992, 10.902, 0.376], [3.855, 8.663, 1.428], [5.829, 10.563, 2.115], [6.258, 4.191, 2.972], [10.79, 7.993, 10.401], [6.538, 2.36, 0.458], [4.493, 2.167, 6.744], [6.281, 7.96, 5.343], [3.712, 0.764, 8.486]], "N": [[9.891, 6.621, 5.875], [9.367, 4.734, 3.703], [10.758, 0.08, 4.442], [1.156, 2.181, 0.183], [8.246, 10.456, 3.956], [3.677, 8.339, 5.435], [1.286, 6.75, 5.653], [0.57, 2.262, 8.738], [8.635, 3.668, 1.256], [0.406, 2.075, 3.012], [7.136, 3.127, 6.206], [3.842, 0.949, 2.975], [2.042, 11.064, 1.298], [2.042, 9.727, 7.273], [10.436, 3.769, 10.511], [11.233, 2.259, 5.956], [8.918, 1.858, 3.492], [11.378, 4.699, 7.235], [11.372, 4.424, 1.716], [6.89, 3.618, 3.513], [3.398, 5.741, 4.107], [11.294, 9.073, 5.436], [0.126, 9.496, 2.602], [3.785, 1.381, 10.972], [2.07, 10.468, 4.344], [9.398, 2.736, 8.029], [8.782, 0.852, 6.113], [0.669, 4.41, 4.445], [9.02, 8.542, 2.044], [1.563, 11.19, 9.806], [11.181, 11.252, 7.348], [4.516, 3.179, 4.473], [2.595, 4.352, 6.439], [6.408, 1.02, 4.716], [11.011, 6.875, 3.417], [2.62, 3.564, 2.32], [4.185, 11.072, 6.127]], "Si": [[6.755, 6.808, 9.504], [0.481, 7.963, 0.055], [8.103, 0.728, 4.516], [5.822, 10.987, 5.616], [10.827, 7.982, 2.132], [10.029, 4.494, 0.636], [3.15, 5.213, 7.892], [6.683, 1.667, 9.091], [10.502, 0.719, 6.02], [8.475, 3.449, 2.968], [0.327, 9.638, 7.047], [10.991, 5.11, 3.293], [2.985, 9.891, 5.776], [0.396, 10.132, 4.168], [10.406, 1.093, 3.08], [10.302, 6.044, 7.481], [8.661, 5.826, 4.897], [5.85, 8.602, 8.294], [11.031, 3.043, 7.465], [1.129, 5.067, 5.961], [0.819, 2.698, 4.585], [5.229, 5.539, 6.851], [2.4, 9.778, 9.011], [3.075, 5.257, 2.471], [2.928, 10.918, 2.834], [2.651, 7.199, 4.65], [9.001, 3.531, 9.551], [4.284, 8.153, 0.111], [8.006, 9.249, 0.604], [5.112, 7.748, 6.248], [8.064, 2.009, 7.182], [3.96, 2.632, 2.891], [6.684, 11.139, 1.047], [3.815, 3.009, 10.272], [3.906, 4.563, 5.29], [0.639, 10.069, 1.026], [8.375, 5.514, 8.556], [3.611, 1.039, 7.048], [1.074, 3.024, 1.74], [0.652, 3.198, 10.197], [0.221, 0.562, 8.921], [4.55, 9.764, 9.816], [2.399, 7.317, 10.33], [6.172, 2.744, 4.806], [5.288, 0.437, 10.598], [7.33, 10.055, 7.281], [6.54, 7.507, 0.285], [2.176, 0.741, 11.275], [2.321, 4.831, 10.038], [5.879, 4.858, 10.436], [7.471, 3.388, 11.345], [11.19, 7.396, 5.091], [7.362, 4.829, 6.567], [5.328, 3.443, 8.697]]}}, "structure_relaxed_by_dft": {"cubic_cell_side_angstrom": 11.382, "positions_angstrom": {"H": [[2.225, 2.31, 4.831], [2.131, 7.904, 3.406], [7.302, 0.719, 1.868], [8.687, 9.909, 4.688], [6.866, 6.44, 1.32], [8.228, 9.048, 6.504], [8.226, 10.685, 8.205], [7.949, 6.902, 4.153], [2.572, 6.689, 7.769], [8.997, 9.402, 10.918], [11.18, 7.078, 8.162], [3.887, 9.808, 2.753], [11.036, 8.849, 8.106], [8.896, 9.327, 2.775], [9.677, 5.97, 0.477], [5.018, 5.201, 0.126], [4.776, 0.66, 3.415], [4.532, 5.286, 1.85], [8.414, 7.777, 2.461], [2.074, 1.089, 6.648], [5.66, 10.046, 4.556], [7.293, 10.074, 3.848], [5.078, 2.888, 1.913], [10.228, 0.392, 1.82], [2.248, 6.13, 1.747], [10.381, 0.457, 9.78], [11.006, 10.949, 0.355], [3.841, 8.569, 1.486], [5.713, 10.345, 2.07], [6.266, 4.178, 2.953], [10.78, 8.004, 10.374], [6.876, 2.046, 0.336], [4.148, 2.308, 6.683], [6.262, 8.071, 5.302], [3.497, 0.883, 8.52]], "N": [[9.897, 6.623, 5.889], [9.384, 4.744, 3.732], [10.768, 0.118, 4.444], [1.195, 2.212, 0.186], [8.227, 10.471, 3.971], [3.647, 8.38, 5.424], [1.276, 6.786, 5.622], [0.599, 2.29, 8.74], [8.684, 3.694, 1.26], [0.418, 2.103, 3.014], [7.175, 3.153, 6.228], [3.872, 0.938, 3.014], [2.047, 11.087, 1.307], [2.004, 9.719, 7.295], [10.496, 3.829, 10.52], [11.248, 2.291, 5.959], [8.923, 1.87, 3.486], [0.01, 4.738, 7.248], [0.026, 4.464, 1.732], [6.908, 3.636, 3.516], [3.402, 5.782, 4.094], [11.265, 9.103, 5.44], [0.112, 9.53, 2.6], [3.827, 1.368, 10.967], [2.064, 10.484, 4.356], [9.432, 2.745, 8.044], [8.796, 0.887, 6.112], [0.678, 4.431, 4.459], [8.977, 8.542, 2.069], [1.547, 11.2, 9.82], [11.176, 11.285, 7.355], [4.544, 3.232, 4.465], [2.614, 4.435, 6.43], [6.409, 1.056, 4.747], [10.991, 6.904, 3.416], [2.657, 3.572, 2.338], [4.17, 11.1, 6.196]], "Si": [[6.673, 6.73, 9.468], [0.441, 7.988, 0.055], [8.101, 0.751, 4.53], [5.807, 11.035, 5.669], [10.793, 8.019, 2.138], [10.07, 4.542, 0.645], [3.175, 5.306, 7.879], [6.33, 1.231, 8.582], [10.502, 0.754, 6.022], [8.493, 3.471, 2.969], [0.284, 9.657, 7.063], [11.006, 5.137, 3.311], [2.971, 9.932, 5.802], [0.39, 10.159, 4.174], [10.414, 1.116, 3.073], [10.32, 6.086, 7.509], [8.654, 5.83, 4.922], [5.81, 8.589, 8.297], [11.054, 3.076, 7.468], [1.135, 5.114, 5.965], [0.846, 2.721, 4.594], [5.23, 5.623, 6.874], [2.375, 9.775, 9.037], [3.188, 5.247, 2.46], [2.938, 10.92, 2.846], [2.637, 7.237, 4.617], [9.051, 3.547, 9.555], [4.272, 8.113, 0.145], [7.991, 9.207, 0.605], [5.1, 7.816, 6.202], [8.07, 1.995, 7.241], [4.003, 2.623, 2.892], [6.602, 11.048, 1.1], [3.922, 2.978, 10.217], [3.937, 4.618, 5.286], [0.636, 10.103, 1.02], [8.403, 5.533, 8.598], [3.487, 1.064, 7.064], [1.105, 3.054, 1.749], [0.698, 3.237, 10.192], [0.209, 0.595, 8.932], [4.521, 9.729, 9.862], [2.37, 7.249, 10.4], [6.196, 2.782, 4.829], [5.33, 0.395, 10.563], [7.324, 10.004, 7.238], [6.525, 7.44, 0.256], [2.203, 0.759, 11.278], [2.424, 4.793, 10.006], [5.893, 4.661, 10.433], [7.573, 3.277, 11.326], [11.17, 7.426, 5.093], [7.361, 4.844, 6.63], [5.376, 3.287, 8.575]]}}, "run_times": ["melt and quenches on learned NEPs in LAMMPS, and an anneal on PET-MAD-S 1.6, 6 runs (123 to 126 atoms): 5,302 to 8,058 s each on 4 vCPUs (AMD EPYC).", "r²SCAN+rVV10 relaxation in VASP, 6 runs (123 to 126 atoms): 403 to 926 s each on 16 vCPUs (AMD EPYC, Intel Xeon).", "r²SCAN response to a field in VASP, 4 runs (123 to 126 atoms): 1,098 to 1,731 s each on 16 vCPUs (AMD EPYC, Intel Xeon).", "r²SCAN+rVV10 force constants in VASP, 4 runs (123 to 126 atoms): 440 to 873 s each on 16 vCPUs (AMD EPYC, Intel Xeon).", "r²SCAN+rVV10 elastic constants in VASP, 6 runs (123 to 126 atoms): 787 to 1,854 s each on 16 vCPUs (AMD EPYC, Intel Xeon).", "HSE06 levels in VASP, 4 runs (123 to 126 atoms): 101 to 115 s each on 16 vCPUs (AMD EPYC, Intel Xeon).", "r²SCAN optical spectrum in VASP, 4 runs (123 to 126 atoms): 315 to 665 s each on 16 vCPUs (AMD EPYC, Intel Xeon)."]}